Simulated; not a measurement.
{"formula": "Ta2V", "space_group": "Cmcm", "property": "optical response and colour of a metal", "method": {"name": "r²SCAN", "program": "dft", "known_error": "In our tests on 21 metals, its reflectance near 633 nm missed the measured one by 4 percentage points in the median, but by 19 to 28 in copper, TiN and AuAl₂, and in an earlier test by 38 in VN."}, "notes": ["The spectrum is that of independent particles, without local fields or spin–orbit coupling. The free electrons' damping isn't calculated, but taken as 0.1 eV. The transitions between bands are smeared by 0.1 eV, and their lifetimes, which would smooth peaks and dips, are left out.", "A reflectance is a flat surface's at normal incidence, and the colour is that of its mirror reflection in daylight. They and ε are means over polarisations. The film is free-standing and has that mean ε, and the sunlight is AM1.5G. The sphere is far smaller than the wavelength, and a value for a range is a mean over photon energy.", "The lowest plasmon is taken as the first energy at which ε₁ rises through zero with an ε₂ under 2, or under 5 if that zero is sharp. The strongest peak of energy loss can lie far higher. Over 8 eV ε₁ often grazes zero, so the plasmon can be many eV wide, and another zero could have counted. Its energy hasn't been tested against measurement."], "values": {"unscreened_plasma_energy_of_free_electrons_eV": 2.66, "least_unscreened_plasma_energy_over_polarisations_eV": 2.1, "polarisation_of_plasmon_and_onset": "along b", "lowest_plasmon_eV": 21.86, "interband_onset_eV": null, "reflectance_percent": {"450 nm": 61, "550 nm": 62, "633 nm": 60, "650 nm": 60}, "permittivity_at_633_nm": {"ε1": 7.0, "ε2": 36}, "interband_ε2": {"0.5 eV": 64, "0.75 eV": 51, "1 eV": 47, "1.25 eV": 45, "1.5 eV": 42, "2 eV": 36, "3 eV": 20, "5 eV": 12}, "colour_CIELAB": {"L*": 83, "a*": -2, "b*": 0, "C*": 2}, "sunlight_absorbed_by_an_opaque_piece_percent": 38, "daylight_through_a_10_nm_film_percent": 11, "width_of_hyperbolic_range_eV": 0.0, "absorption_of_a_small_sphere_in_water_um2_per_um3": {"400 to 700 nm": 9.3, "700 to 1350 nm": 3.0}, "mean_interband_ε2_from_800_to_2500_nm": 48}, "structure": {"cell": {"a": 5.16, "b": 9.186, "c": 8.464}, "sites": [["Ta", "4a", 0, 0, 0], ["Ta", "4c", 0, 0.1793, 0.25], ["Ta", "8f", 0, 0.3336, 0.5628], ["V", "8g", 0.2424, 0.4202, 0.25]], "relaxed_in": "r²SCAN", "starting_structure": "a calculated one from the Open Quantum Materials Database"}, "ground_state": {"method": "r²SCAN", "program": "dft", "energy_above_hull_meV_per_atom": 55, "magnetic_order": "none"}, "notes_on_the_results": {"notes": ["The free electrons' plasma energy is 2.66 eV (2.8 along a, 3.0 along b and 2.1 along c). The plasmon is given for light polarised along b, where the crystal conducts best. That polarisation's ε₁ first rises through zero at 0.58 eV, but with an ε₂ of 64 that is too damped to count as a plasmon. The lowest zero that is sharp, or has little loss, is the plasmon at 21.86 eV.", "For light polarised along b, the ε₂ of the transitions between bands is already over 1 at 0.3 eV, the lowest energy that is looked at, so no onset is given. A clear window, in which it stays under 1 just above the plasmon, is looked for only where the plasmon lies under 5 eV.", "The absorption of a small sphere of it in water has no strong, clear peak between 0.5 and 5 eV, but rises to 42 μm² per μm³ by 5 eV. The sphere's plasmon needs ε₁ near −3.5 and a small ε₂.", "From 0.3 eV, the lowest energy that is looked at, to 0.57 eV, ε₁ is negative for one polarisation and positive for another, and that is the widest of several such stretches. But to count as hyperbolic it has to be larger in size than ε₂ in both, and no such range is 0.05 eV wide. Within that stretch it comes nearest at 0.35 eV, where ε is 1.8 + 109i along a, −16 + 112i along b and 12 + 78i along c."]}, "run_times": {"this_property": ["r²SCAN single point with independent-particle optics (12 atoms, 320 k-points, 160-point k-mesh for the optics, 200 bands, k·p interpolation between the k-points): 3.8 min on 4 vCPUs (Intel Xeon)."]}}